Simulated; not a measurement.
{"formula": "Sr3Pd2Ge4", "space_group": "C2/m", "property": "electric field gradients and quadrupole couplings", "method": {"name": "r²SCAN", "program": "our DFT code", "known_error": "In our tests on 74 crystals, 83 quadrupole couplings of various elements lay typically 10% from the measured ones, and within 25% four times in five, though small ones can be far off."}, "notes": ["The gradients are for atoms at rest. Vzz is the tensor's principal value of largest size. A coupling is the size of eQVzz/h, for the isotope's tabulated quadrupole moment Q (Stone, IAEA, INDC(NDS)-0833, 2021). A site's number counts its element's sites in the structure's order.", "The gradient at Pd is what is left of large parts that cancel. In our repeats of gradients over 0.3 × 10²¹ V/m² that passed our other checks, our DFT code's and VASP's sizes differed by over a quarter at 3 of 36 sites of Pd and 12 of 55 of Pt."], "caution": "Some of these results are doubtful; see the notes after them.", "values": {"sites": {"Sr1": {"Vzz_1e21_V_per_m2": 2.7, "asymmetry": 0.83, "isotope": "87Sr", "quadrupole_coupling_size_MHz": 19.9, "highest_NQR_line_MHz": 3.13}, "Sr2": {"Vzz_1e21_V_per_m2": -2.81, "asymmetry": 0.13, "isotope": "87Sr", "quadrupole_coupling_size_MHz": 20.7, "highest_NQR_line_MHz": 3.45}, "Pd": {"Vzz_1e21_V_per_m2": -7.73, "asymmetry": 0.72, "isotope": "105Pd", "quadrupole_coupling_size_MHz": 123, "highest_NQR_line_MHz": 34.2}, "Ge1": {"Vzz_1e21_V_per_m2": -2.59, "asymmetry": 0.47, "Vzz_axis": "along b", "isotope": "73Ge", "quadrupole_coupling_size_MHz": 12.3, "highest_NQR_line_MHz": 2.01}, "Ge2": {"Vzz_1e21_V_per_m2": 6.31, "asymmetry": 0.03, "Vzz_axis": "along b", "isotope": "73Ge", "quadrupole_coupling_size_MHz": 29.9, "highest_NQR_line_MHz": 4.99}}}, "structure": {"cell": {"a": 12.093, "b": 4.137, "c": 8.94, "beta": 97.69}, "sites": [["Sr", "2a", 0, 0, 0], ["Sr", "4i", 0.3306, 0, 0.3343], ["Pd", "4i", 0.3913, 0, 0.7221], ["Ge", "4i", 0.0524, 0, 0.389], ["Ge", "4i", 0.2813, 0, 0.9372]], "relaxed_in": "r²SCAN", "starting_structure": "a calculated one from the Alexandria database"}, "ground_state": {"method": "r²SCAN", "program": "our DFT code", "energy_above_hull_meV_per_atom": 16, "magnetic_order": "none"}, "notes_on_the_results": {"notes": ["At Ge1, a coarser mesh of k-points changes the gradient by 7%.", "By Löwdin's projections, Ge1's p orbital along the axis of Vzz holds 0.98 electrons, and the two across it 0.99 each on average; Ge2's p orbital along the axis of Vzz holds 0.84 electrons, and the two across it 1.05 each on average. These counts move charge from anions to cations, so they compare only between sites with like neighbours, and to about 0.03 electron. In our tests such counts followed large changes of a gradient, but not always those of about 10%.", "At Sr1, Sr2 and Pd, a coarser mesh of k-points may change the gradient by up to a quarter, or by 0.04 × 10²¹ V/m² where it is small.", "Where the asymmetry is near 1, Vzz's sign and axis say little."]}, "run_times": {"this_property": ["Our DFT code, r²SCAN single point with electric field gradients, 2 runs (9 atoms): 17 s (810 k-points) and 33 s (1,920 k-points) on 16 vCPUs (AMD EPYC).", "Our DFT code, r²SCAN single point (9 atoms, 432 k-points): 16 s on 16 vCPUs (AMD EPYC).", "Together these used 18 vCPU-minutes."]}}